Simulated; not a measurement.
{"formula": "SrGeO2S", "space_group": "Cmcm", "property": "electric field gradients and quadrupole couplings", "method": {"name": "r²SCAN", "program": "dft", "known_error": "In our tests on 74 crystals, 83 quadrupole couplings of various elements lay typically 10% from the measured ones, and within 25% four times in five, though small ones can be far off."}, "notes": ["The gradients are for atoms at rest. Vzz is the tensor's principal value of largest size. A coupling is the size of eQVzz/h, for the isotope's tabulated quadrupole moment Q (Stone, IAEA, INDC(NDS)-0833, 2021).", "The remaining notes are on the crystal's structure and ground state.", "The gap in r²SCAN is typically 20 to 30% too narrow, by our tests."], "values": {"sites": {"Sr": {"Vzz_1e21_V_per_m2": 2.57, "asymmetry": 0.26, "isotope": "87Sr", "quadrupole_coupling_size_MHz": 19.0, "highest_NQR_line_MHz": 3.15}, "Ge": {"Vzz_1e21_V_per_m2": 2.74, "asymmetry": 0.45, "isotope": "73Ge", "quadrupole_coupling_size_MHz": 13.0, "highest_NQR_line_MHz": 2.13}, "O": {"Vzz_1e21_V_per_m2": -7.73, "asymmetry": 0.74, "Vzz_axis": "at 89° to its shortest bond (to Ge)", "isotope": "17O", "quadrupole_coupling_size_MHz": 4.78, "highest_NQR_line_MHz": 1.32}, "S": {"Vzz_1e21_V_per_m2": 13.4, "asymmetry": 0.12, "isotope": "33S", "quadrupole_coupling_size_MHz": 22.5, "highest_NQR_line_MHz": 11.3}}}, "structure": {"cell": {"a": 5.899, "b": 11.498, "c": 5.277}, "sites": [["Sr", "4c", 0, 0.1374, 0.25], ["Ge", "4c", 0, 0.5385, 0.25], ["O", "8e", 0.2892, 0, 0], ["S", "4c", 0, 0.7307, 0.25]], "relaxed_in": "r²SCAN", "starting_structure": "a calculated one from the Alexandria database"}, "ground_state": {"method": "r²SCAN", "program": "dft", "energy_above_hull_meV_per_atom": 82, "magnetic_order": "none"}, "notes_on_the_results": {"notes": ["By Löwdin's projections, O's p orbital along the axis of Vzz holds 1.81 electrons, and the two across it 1.60 each on average. These counts move charge from anions to cations, so they compare only between sites with like neighbours, and to about 0.03 electron. In our tests such counts followed large changes of a gradient, but not always those of about 10%."]}, "run_times": {"this_property": ["r²SCAN single point with electric field gradients (10 atoms, 240 k-points): 15 s on 4 vCPUs (Intel Xeon).", "r²SCAN single point (10 atoms, 240 k-points): 28 s on 4 vCPUs (Intel Xeon).", "Together these used 2.9 vCPU-minutes."]}}